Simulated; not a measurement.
{"material": "amorphous Ti₄₉Ta₃₁Al₂₀ oxide", "family": "optical oxide films and glasses", "design": {"base": "Ti", "second": "Al", "second_percent": 20, "third": "Ta", "third_percent": 31, "fourth": null, "fourth_percent": 0}, "nominal_atomic_percent": {"Al": 6.55, "O": 67.27, "Ta": 10.15, "Ti": 16.04}, "method": "One cell of this glass, which learned potentials quenched from the melt and DFT then relaxed. One cell's values scatter about the glass's. Springs kept the hot anions from pairing. So fast a quench leaves more disorder than a real glass has, and the composition may really crystallise or unmix. VASP then calculated the cells in r²SCAN+rVV10 at one k-point, without spin. A cell counts as relaxed if no force is over 0.15 eV/Å. A learned potential proposes how the ions follow a strain or a field, and directions in which it slides are pinned. That can leave one cell's modulus a fifth too high. The moduli are Voigt's averages, an upper bound. Neighbours are counted within 1.32 times the cation's usual distance to its three nearest anions, and their means are over the cations. The mean bond length averages each kind of bond's median. The formation energy is from the elements' crystals and molecules, whose runs had their own cutoff and k-meshes, with no correction. The electrons' responses are plain r²SCAN's. The spectrum is of independent electrons on a finer mesh, with the empty bands raised by HSE06's shift. Tauc's line is fitted where α is 30,000 to 200,000 per cm, and no gap is given where it ends well below the cells' lowest transitions. The index is at 633 nm, from ε∞ in a finite field, with that spectrum's dispersion.", "check_against_measurements": {"summary": "Against measurements on dense films and bulk glasses of oxides and oxynitrides, this method's mean error, and its root-mean-square error in a change, were: density 1% low and 5% (45 cases); Young's modulus 18% low and 21% (29 cases); index 1% high and 3% (34 cases); dielectric constant κ 3% low and 37% (76 cases); Tauc gap 13% low and 23% (31 cases, and 1 with no value). Over amorphous materials of all sorts, they were 1% high and 2% for 50 bond lengths, and 1% high and 13% for 53 coordination numbers. No formation energy or thermal conductivity was compared.", "properties": {"density": {"bar": "met", "least_change_taken_as_resolved": "12%"}, "Young's modulus": {"bar": "missed, with an error in a change of 21% (23% among films), against a bar of 11% and 64% for predicting no change", "least_change_taken_as_resolved": "26%"}, "refractive index": {"bar": "missed, with an error in a change of 4.1% among films, against a bar of 3.5% and 19% for predicting no change", "least_change_taken_as_resolved": "7%"}, "dielectric constant κ": {"bar": "missed, with an error in a change of 37% (45% among films), against a bar of 15% and 90% for predicting no change", "least_change_taken_as_resolved": "57%"}, "Tauc gap": {"bar": "missed, with an error in a change of 23%, against a bar of 9% and 39% for predicting no change", "least_change_taken_as_resolved": "26%"}, "mean bond length": {"bar": "missed, with an error in a change of 2.7% among films, against a bar of 2% and 22% for predicting no change", "least_change_taken_as_resolved": "4%"}, "mean coordination number": {"bar": "missed, with an error in a change of 13% (15% among films), against a bar of 10% and 69% for predicting no change", "least_change_taken_as_resolved": "17%"}}}, "atoms_in_the_cell": {"Al": 8, "O": 69, "Ta": 10, "Ti": 16}, "density_g_per_cm3": 5.289, "youngs_modulus_gpa": 117.4, "mean_coordination": 5.412, "mean_bond_length_angstrom": 1.932, "formation_energy_ev_per_atom": -3.184, "static_dielectric_constant": 20.092, "refractive_index": 2.17, "tauc_gap_ev": 4.18, "bulk_modulus_gpa": 95.363, "shear_modulus_gpa": 45.335, "electronic_dielectric_constant": 4.491, "hse06_gap_between_levels_at_gamma_ev": 4.222, "failures": [], "structure_from_the_learned_potential": {"cubic_cell_side_angstrom": 10.734, "positions_angstrom": {"Al": [[9.727, 1.862, 4.757], [10.516, 4.914, 5.436], [9.409, 6.694, 0.382], [4.189, 9.357, 6.406], [6.467, 6.489, 1.484], [6.094, 5.049, 3.958], [1.999, 0.206, 10.669], [8.614, 9.648, 9.871]], "O": [[7.153, 9.158, 5.816], [5.268, 4.171, 5.22], [1.948, 4.291, 1.255], [8.246, 5.275, 8.751], [4.438, 10.084, 7.992], [0.995, 8.704, 2.98], [1.895, 6.419, 2.809], [9.76, 7.987, 1.571], [2.929, 1.607, 10.163], [6.815, 8.088, 2.126], [6.216, 0.994, 6.831], [6.32, 6.716, 4.477], [3.46, 7.466, 9.024], [9.522, 0.533, 10.365], [2.591, 10.273, 3.67], [4.882, 10.215, 5.048], [9.833, 3.274, 0.878], [0.505, 0.96, 7.091], [6.185, 6.343, 7.798], [3.975, 2.69, 7.688], [5.316, 9.465, 10.642], [0.719, 1.446, 4.28], [0.675, 6.577, 5.016], [3.68, 7.142, 1.388], [5.918, 6.703, 10.556], [0.468, 2.624, 9.688], [4.509, 9.483, 2.561], [5.289, 0.956, 1.806], [8.672, 7.706, 7.029], [9.025, 7.866, 9.791], [3.382, 7.54, 4.407], [8.622, 0.581, 5.452], [9.776, 5.269, 3.82], [9.557, 10.108, 8.171], [7.874, 9.873, 0.804], [8.927, 2.415, 8.146], [4.336, 3.614, 0.614], [9.403, 2.459, 3.096], [3.064, 5.803, 6.545], [2.466, 9.397, 6.452], [5.602, 1.657, 9.772], [5.792, 1.675, 4.406], [9.2, 7.97, 3.943], [8.082, 5.79, 1.227], [1.345, 4.12, 5.131], [7.807, 5.442, 5.982], [10.512, 5.81, 9.89], [5.323, 5.435, 2.368], [3.243, 4.522, 3.663], [7.631, 1.848, 1.283], [1.01, 0.634, 1.383], [10.537, 9.439, 5.832], [3.061, 1.958, 2.822], [6.616, 3.468, 7.315], [7.213, 9.903, 8.8], [2.674, 9.384, 0.393], [10.493, 5.645, 1.546], [1.155, 10.523, 9.189], [2.103, 4.374, 9.435], [6.82, 3.934, 10.553], [10.178, 5.305, 7.153], [0.525, 7.929, 8.004], [7.39, 4.141, 3.21], [9.676, 10.607, 2.725], [9.519, 3.343, 5.711], [4.944, 7.786, 6.556], [7.119, 10.29, 3.306], [3.464, 1.859, 5.301], [4.675, 4.878, 8.96]], "Ta": [[4.248, 0.596, 3.477], [0.96, 9.733, 7.394], [0.553, 4.276, 0.019], [6.873, 7.185, 6.17], [5.933, 2.5, 0.626], [3.529, 3.23, 9.478], [8.387, 4.103, 7.237], [10.716, 6.946, 3.07], [5.209, 2.617, 6.227], [10.314, 1.332, 8.717]], "Ti": [[2.408, 5.927, 4.846], [3.93, 8.229, 10.614], [2.939, 8.353, 2.917], [0.847, 10.67, 3.012], [4.224, 6.425, 7.776], [8.513, 8.993, 2.632], [6.114, 9.817, 1.485], [9.314, 1.386, 1.438], [2.237, 2.69, 4.308], [6.784, 0.137, 4.98], [8.954, 4.312, 2.428], [5.848, 0.212, 8.523], [8.923, 9.587, 6.51], [9.891, 6.825, 8.256], [6.437, 5.38, 9.451], [3.374, 5.23, 2.005]]}}, "structure_relaxed_by_dft": {"cubic_cell_side_angstrom": 10.694, "positions_angstrom": {"Al": [[9.7, 1.848, 4.74], [10.445, 4.894, 5.408], [9.389, 6.677, 0.378], [4.201, 9.335, 6.391], [6.437, 6.487, 1.465], [6.09, 5.007, 3.924], [1.95, 0.202, 10.668], [8.585, 9.605, 9.823]], "O": [[7.131, 9.131, 5.783], [5.256, 4.164, 5.199], [1.924, 4.218, 1.289], [8.234, 5.268, 8.728], [4.444, 10.069, 7.973], [0.988, 8.654, 3.001], [1.875, 6.368, 2.801], [9.729, 7.947, 1.59], [2.876, 1.61, 10.187], [6.778, 8.073, 2.121], [6.215, 1.012, 6.819], [6.311, 6.686, 4.415], [3.454, 7.483, 8.981], [9.511, 0.493, 10.309], [2.583, 10.215, 3.64], [4.871, 10.203, 5.04], [9.807, 3.238, 0.878], [0.512, 0.965, 7.044], [6.165, 6.301, 7.748], [3.938, 2.652, 7.675], [5.274, 9.491, 10.606], [0.717, 1.421, 4.278], [0.653, 6.543, 5.005], [3.649, 7.105, 1.369], [5.87, 6.717, 10.506], [0.429, 2.65, 9.59], [4.519, 9.457, 2.558], [5.287, 0.993, 1.821], [8.649, 7.656, 6.977], [8.995, 7.839, 9.748], [3.364, 7.507, 4.391], [8.608, 0.579, 5.426], [9.689, 5.227, 3.79], [9.52, 10.041, 8.105], [7.858, 9.816, 0.799], [8.816, 2.357, 8.104], [4.318, 3.649, 0.669], [9.37, 2.428, 3.075], [3.061, 5.758, 6.518], [2.486, 9.361, 6.42], [5.534, 1.751, 9.777], [5.796, 1.695, 4.393], [9.136, 7.928, 3.959], [8.052, 5.795, 1.219], [1.312, 4.106, 5.077], [7.778, 5.401, 5.939], [10.501, 5.815, 9.849], [5.308, 5.436, 2.354], [3.247, 4.481, 3.651], [7.641, 1.78, 1.204], [0.921, 0.652, 1.386], [10.545, 9.428, 5.759], [3.019, 1.933, 2.79], [6.548, 3.494, 7.342], [7.176, 9.912, 8.787], [2.648, 9.358, 0.462], [10.456, 5.603, 1.534], [1.158, 10.481, 9.157], [2.123, 4.361, 9.429], [6.836, 3.97, 10.542], [10.144, 5.261, 7.135], [0.533, 7.892, 7.953], [7.296, 4.032, 3.085], [9.632, 10.543, 2.741], [9.467, 3.322, 5.69], [4.932, 7.76, 6.528], [7.091, 10.28, 3.286], [3.46, 1.849, 5.264], [4.658, 4.865, 8.937]], "Ta": [[4.237, 0.602, 3.469], [0.981, 9.696, 7.362], [0.565, 4.259, 0.016], [6.845, 7.154, 6.114], [5.965, 2.555, 0.691], [3.547, 3.195, 9.483], [8.349, 4.076, 7.223], [10.665, 6.896, 3.066], [5.191, 2.615, 6.226], [10.25, 1.317, 8.653]], "Ti": [[2.396, 5.892, 4.821], [3.921, 8.218, 10.583], [2.92, 8.311, 2.891], [0.841, 10.607, 3.034], [4.204, 6.401, 7.75], [8.446, 8.936, 2.639], [6.098, 9.834, 1.482], [9.341, 1.32, 1.435], [2.229, 2.687, 4.278], [6.776, 0.168, 4.976], [8.909, 4.26, 2.376], [5.82, 0.27, 8.534], [8.921, 9.514, 6.435], [9.86, 6.783, 8.223], [6.418, 5.382, 9.411], [3.382, 5.168, 1.982]]}}, "run_times": ["melt and quench on the learned potential PET-MAD-S 1.6 (with VASP's single points, to correct its pressure), 6 runs (98 to 104 atoms): 7,058 to 13,360 s each on 4 vCPUs (AMD EPYC).", "r²SCAN+rVV10 relaxation in VASP, 6 runs (98 to 104 atoms): 454 to 2,399 s each on 16 vCPUs (AMD EPYC, Intel Xeon).", "r²SCAN response to a field in VASP, 4 runs (98 to 103 atoms): 960 to 2,029 s each on 16 vCPUs (AMD EPYC, Intel Xeon).", "r²SCAN+rVV10 force constants in VASP, 4 runs (98 to 103 atoms): 533 to 917 s each on 16 vCPUs (AMD EPYC, Intel Xeon).", "r²SCAN+rVV10 elastic constants in VASP, 6 runs (98 to 104 atoms): 897 to 1,613 s each on 16 vCPUs (AMD EPYC, Intel Xeon).", "HSE06 levels in VASP, 4 runs (98 to 103 atoms): 204 to 337 s each on 16 vCPUs (AMD EPYC, Intel Xeon).", "r²SCAN optical spectrum in VASP, 4 runs (98 to 103 atoms): 552 to 1,189 s each on 16 vCPUs (AMD EPYC, Intel Xeon)."]}